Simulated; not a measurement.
{"formula": "Tl2CeAcSe4", "space_group": "P2/m", "property": "magnetic ground state among collinear orders", "method": {"name": "r²SCAN+rVV10", "program": "dft", "known_error": "On compounds of Ce, Yb and the actinides in our tests, it told rightly whether a magnet has a net moment or is an antiferromagnet in 29 of 41, and gave moments to 30 of 43 that have no magnetic order."}, "notes": ["The moments are spins alone, and a site's is that within a sphere whose radius is about 0.4 of its atom's shortest bond.", "The values with spin–orbit coupling rest on a further run, with no atom moved and the spins started along c. All the others leave it out. A small change in Ce's spin doesn't show that the coupling matters little.", "r²SCAN leaves the 4f electron of trivalent Ce at the Fermi level, which can make an insulator a metal. A partly filled 4f shell has several states in r²SCAN, and a calculation can end in one that is up to 0.1 eV per atom above the lowest.", "The moment on Ce is the spin alone, without the orbital moment, which opposes the spin and is usually larger."], "caution": "Some of these results are doubtful; see the notes after them.", "values": {"magnetic_order": "ferromagnetic", "kind_of_order_is_decided_in_this_method": false, "net_moment_μB_per_formula_unit": 1.0, "magnetisation_T": 0.045, "site_moments_μB": {"Ce": 1.02}, "with_spin_orbit": {"sizes_of_spin_moments_μB": {"Ce": 1.01}, "net_spin_moment_μB_per_formula_unit": 0.99}, "without_it_on_the_same_k_points": {"sizes_of_spin_moments_μB": {"Ce": 1.02}, "net_spin_moment_μB_per_formula_unit": 1.0}, "list_of_orders": [{"order": "spins opposed in none of the Ce–Ce pairs at 4.44 Å, all at 7.69 Å and none at 8.02 Å", "energy_meV_per_magnetic_atom": -207}, {"order": "spins opposed in all of the Ce–Ce pairs at 4.44 Å, all at 7.69 Å and all at 8.02 Å", "energy_meV_per_magnetic_atom": -206}, {"order": "spins opposed in all of the Ce–Ce pairs at 4.44 Å, all at 7.69 Å and none at 8.02 Å", "energy_meV_per_magnetic_atom": -72}, {"order": "parallel spins", "energy_meV_per_magnetic_atom": 0}]}, "structure": {"cell": {"a": 7.689, "b": 4.44, "c": 8.02, "beta": 108.64}, "sites": [["Tl", "1a", 0, 0, 0], ["Tl", "1e", 0.5, 0.5, 0], ["Ce", "1f", 0, 0.5, 0.5], ["Ac", "1g", 0.5, 0, 0.5], ["Se", "2m", 0.2292, 0, 0.7148], ["Se", "2n", 0.2506, 0.5, 0.2806]], "relaxed_in": "r²SCAN+rVV10", "starting_structure": "a calculated one from the Alexandria database"}, "ground_state": {"method": "r²SCAN+rVV10", "program": "dft", "energy_above_hull_meV_per_atom": 21}, "notes_on_the_results": {"notes": ["By their coarse meshes of k-points, the list's energies can be several meV off.", "The magnetic order is undecided, since the lowest states are too close to rank with confidence. One of them has opposed spins and no net moment, and the values are for another.", "No state is clearly lower than this one, of those found from nine collinear starts. The list's distances and energies, per Ce, are from rougher runs with fewer k-points, on the structure relaxed from parallel spins. With the full k-points, and relaxed only where that promised a gain, the best other state (spins opposed in all of the pairs at 4.44 Å, all at 7.69 Å and all at 8.02 Å) lies 0.3 meV per Ce lower. That is so slight that parallel spins are shown by convention. The gap depends on the order: in r²SCAN+rVV10 and on the same k-points, another state, with opposed spins and no net moment, has a gap that is 0.07 eV wider. The list leaves out further states, from +0.1 up.", "The rougher runs and the final ones disagree by far more than their k-points explain, so they probably reached different fillings of the orbitals. So the differences from parallel spins in the list aren't couplings of the spins, and the order is in doubt.", "Beside the open 4f shell of trivalent Ce, the gap in r²SCAN+rVV10 usually opens at the 4f levels, and one of this size was typically a third of HSE06's in our tests."]}}